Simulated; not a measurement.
{"formula": "Ca2CeZrP4", "space_group": "P2/m", "property": "band gap", "method": {"name": "HSE06, without phonons or spin–orbit coupling, but for the values that name the coupling", "program": "dft", "known_error": "In our three tests on gaps that end in an empty f level, HSE06 without spin–orbit coupling lay 0 to 1.1 eV above the measured optical gap."}, "notes": ["The change that spin–orbit coupling makes to the gap is from HSE06 made self-consistent with it.", "The remaining notes are on the crystal's structure and ground state.", "r²SCAN leaves the 4f electron of trivalent Ce at the Fermi level, which can make an insulator a metal. A partly filled 4f shell has several states in r²SCAN, and a calculation can end in one that is up to 0.1 eV per atom above the lowest."], "caution": "The crystal's structure or ground state is in some doubt; see the notes after the results.", "values": {"band_gap_eV": 0.39, "gap_type": "direct", "valence_top_at": "Γ", "conduction_bottom_at": "Γ", "least_direct_gap_eV": 0.39, "band_gap_with_spin_orbit_eV": 0.38, "least_direct_gap_with_spin_orbit_eV": 0.38}, "structure": {"cell": {"a": 6.936, "b": 4.002, "c": 7.01, "beta": 109.05}, "sites": [["Ca", "1a", 0, 0, 0], ["Ca", "1e", 0.5, 0.5, 0], ["Ce", "1f", 0, 0.5, 0.5], ["Zr", "1g", 0.5, 0, 0.5], ["P", "2m", 0.2555, 0, 0.7294], ["P", "2n", 0.268, 0.5, 0.2747]], "relaxed_in": "r²SCAN", "starting_structure": "a calculated one from the Alexandria database"}, "ground_state": {"method": "r²SCAN", "program": "dft", "energy_above_hull_meV_per_atom": 14, "band_gap_eV": 0.29, "magnetic_order": "none"}, "notes_on_the_results": {"notes": ["The remaining notes are on the crystal's structure and ground state.", "Its Ce comes out tetravalent, with no moment, which is doubtful in a compound without N, O, F or Cl: in our tests Ce was trivalent in all 30 such compounds that had a gap and a measured structure, though most of their formulas ask for that. So the real crystal, if it exists, may have moments on Ce, and then a narrower gap or none, whatever the method's usual error."]}, "run_times": {"this_property": ["HSE06 single point with band energies, 4 runs (8 atoms): from 76 s (54 k-points, bands at 5 k-points) to 2.2 min (80 k-points, bands at 6 k-points) on 16 vCPUs (Intel Xeon), summing to 7.2 min.", "r²SCAN+SOC single point with band energies (8 atoms, 54 k-points, with a search for the band edges over many further k-points): 11 s on 16 vCPUs (Intel Xeon).", "HSE06+SOC single point (8 atoms, 54 k-points): 4.0 min on 16 vCPUs (Intel Xeon).", "HSE06+SOC single point with band energies (8 atoms, 54 k-points, bands at 5 k-points): 5.7 min on 16 vCPUs (Intel Xeon).", "Together these used 4.5 vCPU-hours."]}}